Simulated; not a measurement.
{"formula": "NpHCl5", "space_group": "C2/c", "property": "magnetic ordering temperature, exchange couplings and magnons", "method": {"name": "r²SCAN+rVV10 fit to collinear orders' energies, with a classical Monte Carlo", "program": "The DFT code and UppASD 6.0.2", "known_error": "Our tests had too few crystals with such spins to give its error."}, "notes": ["These values belong to the calculated collinear order, which may well not be the real one, and another order would have others.", "The couplings are from the energies of collinear orders, with the relaxed crystal held. 16 runs were made, in cells of up to 28 atoms. The k-meshes have 12 to 30 points.", "The Curie–Weiss temperature is much rougher than an ordering temperature, and can have the wrong sign where couplings compete.", "With the same couplings, quantum spins S would have mean-field and Curie–Weiss temperatures (S + 1)/S times as large as these classical ones.", "The remaining notes are on the crystal's structure and ground state.", "A partly filled 5f shell has several states in r²SCAN, and a calculation can end in one that is up to 0.1 eV per atom above the lowest, with another gap and another ranking of the magnetic orders.", "The ground state's moments on neptunium are the spins alone, without the orbital moments that spin–orbit coupling brings. The real moments on neptunium, and their order, may be quite different, or they may vanish.", "r²SCAN puts the filled 5f levels of neptunium too high and the empty ones too low, so the real gap may be much wider than r²SCAN's, as it was by 1.5 to 2 eV in our tests of three dioxides.", "r²SCAN+rVV10 can choose the wrong magnetic order, or give one to a crystal that really has none."], "caution": "The crystal's structure or ground state is in some doubt; see the notes after the results.", "structure": {"cell": {"a": 6.809, "b": 12.428, "c": 9.005, "beta": 107.03}, "sites": [["Np", "4c", 0.25, 0.25, 0], ["H", "4e", 0, 0.147, 0.25], ["Cl", "4e", 0, 0.6501, 0.25], ["Cl", "8f", 0.0559, 0.1427, 0.4303], ["Cl", "8f", 0.2065, 0.4024, 0.1672]], "relaxed_in": "r²SCAN+rVV10", "starting_structure": "a calculated one from the Alexandria database"}, "values": {"curie_temperature_K": null}, "ground_state": {"method": "r²SCAN+rVV10", "program": "dft", "energy_above_hull_meV_per_atom": 56, "magnetic_order": "ferromagnetic", "kind_of_order_is_decided_in_this_method": false}, "notes_on_the_results": {"notes": ["Because of the f moments of Np, none of the figures below is given as a value.", "They are fitted to E = −Σ J e·e over pairs of unit vectors, so a positive J favours parallel spins. There are 7 couplings, out to 9.0 Å, which take in those of longer bonds. Of the couplings, 2 are too small to tell from none, and taken as none. The fit misses the energies by 0.01 meV per spin, where those energies span 2.8 meV per spin. The spins are Np 3.0 μB, by the orders' net moments. Spin–orbit coupling is left out, and the functional describes the f moments of Np badly, so what follows may be far from the truth.", "The chief couplings in meV, each with the first atom's number of such neighbours: Np–Np +1.29 (2 at 4.78 Å), +0.05 (2 at 6.39 Å), +0.01 (4 at 7.09 Å), +0.01 (4 at 7.67 Å).", "All of one atom's couplings add up to: Np +2.78 meV.", "In the model this order is stable against every small turn, so no spiral, canting or other order lies lower.", "In a classical Monte Carlo (UppASD) it orders at 3.8 K, against 11 K in mean field. The Curie–Weiss temperature is +11 K for these classical spins.", "Magnons, by UppASD's linear spin-wave theory without anisotropy: their band is 3.7 meV wide, and the stiffness D of ħω = Dq² is 3.3 meV Å², the geometric mean of three principal values that run from 1.2 to 20. That is an exchange stiffness A of 0.02 pJ/m.", "The remaining notes are on the crystal's structure and ground state.", "The magnetic order is undecided, since the lowest states are too close to rank with confidence."]}, "run_times": {"this_property": ["r²SCAN+rVV10 single point, 15 runs (spin-polarised): from 90 s (14 atoms, 30 k-points) to 6.3 min (28 atoms, 18 k-points) on 16 vCPUs (Intel Xeon), summing to 58 min.", "r²SCAN+rVV10 single point (14 atoms, 30 k-points, spin-polarised): 4.0 min on 4 vCPUs (Intel Xeon).", "UppASD, classical Heisenberg Monte Carlo temperature scan with the model's ground state and spin waves (2 spins and 12 couplings per cell, supercells of some thousands of spins): 22 s on 16 vCPUs (AMD EPYC).", "Together these used 16 vCPU-hours."]}}